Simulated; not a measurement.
{"formula": "RbPmTe4", "space_group": "P4/nbm", "property": "relaxed structure and formation energy", "method": {"name": "r²SCAN+rVV10", "program": "our DFT code"}, "notes": ["A learned potential took the relaxation's first steps, and DFT finished it. No distortion of lower symmetry was looked for, except any that an order of spins or orbitals brings, so the crystal may be unstable against one.", "The values with spin–orbit coupling rest on a further run, with no atom moved. All the others leave it out. In our tests on six compounds, our DFT code and VASP differed by 0.01 eV per atom on average in the coupling's effect on the formation energy.", "The hull is built from a list of measured and predicted phases of these elements, in the same method. Most of those were relaxed by a learned potential and then loosely by DFT, which in a few left the potential's cell as it was.", "The density takes Pm's mass number as 145.", "The formation energy is relative to bcc Rb, double hcp Pm and trigonal Te.", "Our list of phases has no other structure of this formula, so none was compared.", "Pm is calculated as trivalent, with its 4f electrons held in the core, so their moment and levels are left out. Its PAW file is pslibrary's, regenerated with an added f projector that was set by agreement with VASP.", "Holding 4f in the core leaves false steps in formation energy from one lanthanide to the next. The energy above the hull mostly cancels these steps. A frozen 4f shell overstates the lanthanides' contraction. In our r²SCAN tests against measured cells, insulators' volumes were typically 2% too large with Pr or Nd and 1 to 2% too small with Dy to Tm, against 0.5% too large with Y, La or Lu.", "Promethium has no stable isotope, so this crystal is radioactive.", "Without spin–orbit coupling, a narrow gap in r²SCAN+rVV10 of a compound of Sb, Te, Hg or Tl can be too wide as well as too narrow.", "Its values with spin–orbit coupling are our DFT code's without it, plus the changes that VASP finds in r²SCAN, since our DFT code can't add it with our PAW files that hold 4f electrons in the core."], "caution": "Some of these results are doubtful; see the notes after them.", "structure": {"origin_choice": 2, "cell": {"a": 6.917, "c": 9.023}, "sites": [["Rb", "2a", 0.25, 0.25, 0], ["Pm", "2b", 0.25, 0.25, 0.5], ["Te", "8m", 0.107, 0.893, 0.2918]], "relaxed_in": "r²SCAN+rVV10", "before_relaxation": {"source": "a calculated one from the Alexandria database", "space_group": "P4/nbm", "origin_choice": 2, "cell": {"a": 6.942, "c": 9.303}, "sites": [["Rb", "2a", 0.25, 0.25, 0], ["Pm", "2b", 0.25, 0.25, 0.5], ["Te", "8m", 0.1056, 0.8944, 0.2962]]}}, "values": {"formation_energy_eV_per_atom": -1.142, "energy_above_hull_meV_per_atom": 0, "band_gap_eV": 0.42, "gap_is_direct": false, "least_direct_gap_eV": 1.18, "density_g_per_cm3": 5.7, "volume_Å3_per_atom": 35.97, "magnetic_order_without_4f_moments": "none", "formation_energy_with_spin_orbit_eV_per_atom": -1.131, "band_gap_with_spin_orbit_eV": 0.37, "least_direct_gap_with_spin_orbit_eV": 1.12, "dimensions_of_bonding": 3, "is_polar": false, "nearest_neighbours_Å": {"Te–Te": 2.8, "Pm–Te": 3.26, "Rb–Te": 3.74}, "neighbours": {"Rb": "8 Te at 3.74 Å", "Pm": "8 Te at 3.26 Å [PmTe₈ square antiprism]", "Te": "1 Te at 2.80 Å, 2 Pm at 3.26 Å and 2 Rb at 3.74 Å"}, "lowest_mixture_of_other_formulas": [{"formula": "PmTe3", "space_group": "Cmcm", "share_of_atoms": 0.381, "formation_energy_eV_per_atom": -1.159, "structure_is_by_analogy": true}, {"formula": "Rb2Te5", "space_group": "C2/m", "share_of_atoms": 0.333, "formation_energy_eV_per_atom": -0.642, "structure_is_from": "the Materials Project"}, {"formula": "RbPmTe2", "space_group": "R-3m", "share_of_atoms": 0.286, "formation_energy_eV_per_atom": -1.67, "structure_is_by_analogy": true}], "energy_above_that_mixture_meV_per_atom": -9}, "notes_on_the_results": {"notes": ["With a gap as narrow as this crystal's, r²SCAN+rVV10 can put the wrong valley lowest, as it does in Ge.", "Through its 8 Te, Pm shares edges with 4 Pm. That count leaves out Rb.", "The relaxed crystal is itself among the listed phases, one built by analogy.", "No moments survive from a start with parallel spins.", "The band gap is indirect, from Γ to a point near k = (0.29, 0.29, 0). The least direct gap lies at Γ. Here k is in the reciprocal axes of the conventional cell.", "In VASP's r²SCAN, the gap with spin–orbit coupling is 0.38 eV, against 0.43 eV without it."], "on_the_method": {"known_error": "On compounds with a large volume per atom in our tests, it missed measured formation enthalpies by 0.06 eV per atom and volumes by 1.7% on average. Its competing phases and elements may have used any of our builds. Put on one zero, their energies agreed within 0.13 meV per atom in nine of ten, but about one magnetic run in fifty ended in another state."}}, "run_times": {"relaxation_and_ground_state": ["The learned potential PET-OMat, first guess at the structure, which DFT may not use (12 atoms): 9 s on 4 vCPUs (AMD EPYC).", "Our DFT code, r²SCAN+rVV10 single point, 2 runs (12 atoms): 24 s (128 k-points) and 60 s (36 k-points, spin-polarised) on 4 vCPUs (Intel Xeon).", "Our DFT code, r²SCAN+rVV10 relaxation, 2 runs (12 atoms): 15 s (54 k-points, 7 steps) and 38 s (96 k-points, 2 steps) on 16 vCPUs (Intel Xeon).", "Our DFT code, r²SCAN+rVV10 single point with band energies (12 atoms, 64 k-points, bands at 39 k-points): 10 s on 16 vCPUs (Intel Xeon).", "Our DFT code, r²SCAN+rVV10 single point with band energies (12 atoms, 64 k-points, bands at 10 k-points): 34 s on 4 vCPUs (Intel Xeon)."]}}